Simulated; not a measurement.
{"formula": "CsRhMo2O8", "space_group": "C2/m", "property": "relaxed structure and formation energy", "method": {"name": "r²SCAN", "program": "dft", "known_error": "On oxides and halides in our tests, it missed measured formation enthalpies by 0.07 eV per atom and volumes by 1% on average. Its competing phases and elements may have used any of our builds. Put on one zero, their energies agreed within 0.13 meV per atom in nine of ten, but about one magnetic run in fifty ended in another state."}, "notes": ["A learned potential took the relaxation's first steps, and DFT finished it. No distortion of lower symmetry was looked for, except any that an order of spins or orbitals brings, so the crystal may be unstable against one.", "The hull is built from a list of measured and predicted phases of these elements, in the same method. Most of those were relaxed by a learned potential and then loosely by DFT, which in a few left the potential's cell as it was.", "In our tests the cohesive energies of 22 transition metals missed by 0.4 eV per atom on average, and a compound carries its elements' errors in proportion.", "A label such as O1 counts that element's sites, in the structure's order.", "The formation energy is relative to bcc Cs, fcc Rh, bcc Mo and O₂ molecules.", "Our list of phases has no other structure of this formula, so none was compared.", "In our tests on compounds of Rh, Ir, Pd, Pt or Au with oxygen or a halogen, the gap in r²SCAN was typically 30 to 50% narrower than HSE06's, which may itself be too wide."], "structure": {"cell": {"a": 9.033, "b": 5.759, "c": 8.523, "beta": 95.17}, "sites": [["Cs", "2a", 0, 0, 0], ["Rh", "2c", 0, 0, 0.5], ["Mo", "4i", 0.3737, 0, 0.6845], ["O", "4i", 0.2187, 0, 0.5422], ["O", "4i", 0.3229, 0, 0.8748], ["O", "8j", 0.0139, 0.2458, 0.3353]], "relaxed_in": "r²SCAN", "before_relaxation": {"source": "a guess, made by putting other elements into another crystal's structure, and relaxing or resizing it with learned potentials", "space_group": "C2/m", "cell": {"a": 9.117, "b": 5.732, "c": 8.555, "beta": 94.01}, "sites": [["Cs", "2a", 0, 0, 0], ["Rh", "2c", 0, 0, 0.5], ["Mo", "4i", 0.3685, 0, 0.6845], ["O", "4i", 0.2164, 0, 0.5445], ["O", "4i", 0.3171, 0, 0.8747], ["O", "8j", 0.0198, 0.2451, 0.3361]]}}, "values": {"formation_energy_eV_per_atom": -1.931, "energy_above_hull_meV_per_atom": 0, "cohesive_energy_eV_per_atom": 5.27, "band_gap_eV": 1.67, "gap_is_direct": false, "least_direct_gap_eV": 1.83, "density_g_per_cm3": 4.18, "volume_Å3_per_atom": 18.4, "magnetic_order": "none", "dimensions_of_bonding": 3, "is_polar": false, "nearest_neighbours_Å": {"Mo–O": 1.72, "Rh–O": 1.98, "Cs–O": 3.18}, "neighbours": {"Cs": "10 O (4 at 3.18, 2 at 3.19 and 4 at 3.42 Å)", "Rh": "6 O (2 at 1.98 and 4 at 2.01 Å) [RhO₆ octahedron]", "Mo": "4 O (1 at 1.72, 1 at 1.77 and 2 at 1.80 Å) [MoO₄ tetrahedron]", "O1": "1 Mo at 1.77 Å and 1 Rh at 1.98 Å (Mo–O–Rh 147°)", "O2": "1 Mo at 1.72 Å and 3 Cs (1 at 3.19 and 2 at 3.42 Å)", "O3": "1 Mo at 1.80 Å, 1 Rh at 2.01 Å (Mo–O–Rh 135°) and 1 Cs at 3.18 Å"}, "shortest_distances_of_other_pairs_Å": {"Rh–Mo": 3.52}, "lowest_mixture_of_other_formulas": [{"formula": "Cs2Mo3O10", "space_group": "C2/c", "share_of_atoms": 0.625, "formation_energy_eV_per_atom": -2.223, "structure_is_from": "the Materials Project"}, {"formula": "Rh2MoO6", "space_group": "P4_2/mnm", "share_of_atoms": 0.375, "formation_energy_eV_per_atom": -1.43, "structure_is_from": "the Materials Project"}], "energy_above_that_mixture_meV_per_atom": -5}, "notes_on_the_results": {"notes": ["Through its 6 O, Rh shares corners with 6 Mo. Through its 4 O, Mo shares corners with 3 Rh. That count leaves out Cs.", "The relaxed crystal is itself among the listed phases, one built by analogy with a form of CsMnMo₂O₈.", "No moments survive from a start with parallel spins.", "The band gap is indirect, from the zone-boundary point k = (0.5, 0.5, −0.5) to a point near k = (0.5, 0, 0.17). The least direct gap lies at a point near k = (0.5, 0, 0.17). Here k is in the reciprocal axes of the conventional cell."]}, "run_times": {"relaxation_and_ground_state": ["The learned potential PET-MAD, first guess at the structure, which DFT may not use (12 atoms): 13 s on 4 vCPUs (AMD EPYC).", "r²SCAN single point, 2 runs (12 atoms): 26 s (48 k-points, spin-polarised) and 26 s (192 k-points) on 4 vCPUs (Intel Xeon).", "r²SCAN relaxation (12 atoms, 48 k-points, 5 steps): 20 s on 4 vCPUs (Intel Xeon).", "r²SCAN single point with band energies (12 atoms, 48 k-points, bands at 78 k-points): 12 s on 16 vCPUs (Intel Xeon).", "r²SCAN single point with band energies (12 atoms, 48 k-points, bands at 19 k-points): 17 s on 4 vCPUs (Intel Xeon).", "Together these used 10 vCPU-minutes."]}}